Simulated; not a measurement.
{"formula": "Sr3CaV4O12", "space_group": "Cm", "property": "refractive index and optical absorption", "method": {"name": "r²SCAN+U by independent particles, moved to HSE06's gap, without excitons, local fields, phonons or spin–orbit coupling", "program": "dft", "known_error": "We have no test on magnets, and in our tests on 54 other crystals with direct gaps over 1.2 eV, it missed the refractive index measured below the gap by 3% on average."}, "notes": ["HSE06 can hold up moments and open a false gap in a compound that is really a metal, as many with one d electron or a mixed valence are.", "The onsets share the error of HSE06's gap. In our tests on seven magnetic oxides of Ti or V, HSE06's gap was 0.9 to 2.2 eV wider than the measured one.", "The remaining notes are on the crystal's structure and ground state.", "r²SCAN+U can choose the wrong magnetic order, or give one to a crystal that really has none.", "A U can give moments to a compound with one d electron that really has none, as it does the metal SrVO₃, and VO₂, whose ions really pair.", "With a U, an order of the d orbitals can distort a crystal far more than it really does."], "caution": "Some of these results are doubtful; see the notes after them.", "structure": {"cell": {"a": 10.852, "b": 7.704, "c": 12.094, "beta": 116.46}, "sites": [["Sr", "4b", 0, 0.2492, 0], ["Sr", "4b", 0.1281, 0.2506, 0.7489], ["Sr", "4b", 0.2578, 0.2497, 0.4984], ["Ca", "4b", 0.377, 0.2495, 0.2478], ["V", "2a", 0.004, 0, 0.4973], ["V", "2a", 0.1292, 0, 0.2506], ["V", "2a", 0.2543, 0, 0.0012], ["V", "2a", 0.3792, 0, 0.7463], ["V", "2a", 0.5058, 0, 0.4936], ["V", "2a", 0.6287, 0, 0.2482], ["V", "2a", 0.7511, 0, 0.0032], ["V", "2a", 0.8776, 0, 0.7503], ["O", "2a", 0.0608, 0, 0.8654], ["O", "2a", 0.0829, 0, 0.3765], ["O", "2a", 0.1692, 0, 0.115], ["O", "2a", 0.1863, 0, 0.6233], ["O", "2a", 0.3178, 0, 0.8838], ["O", "2a", 0.324, 0, 0.3586], ["O", "2a", 0.4298, 0, 0.1405], ["O", "2a", 0.4369, 0, 0.615], ["O", "2a", 0.5706, 0, 0.8703], ["O", "2a", 0.5849, 0, 0.3887], ["O", "2a", 0.6718, 0, 0.1149], ["O", "2a", 0.6964, 0, 0.6347], ["O", "2a", 0.8239, 0, 0.8824], ["O", "2a", 0.8293, 0, 0.3621], ["O", "2a", 0.9292, 0, 0.1339], ["O", "2a", 0.9338, 0, 0.6164], ["O", "4b", 0.0047, 0.2501, 0.4945], ["O", "4b", 0.1289, 0.2571, 0.2508], ["O", "4b", 0.2514, 0.2487, 0.0055], ["O", "4b", 0.3776, 0.2403, 0.7495]], "relaxed_in": "r²SCAN+U (U = 1 eV on V)", "starting_structure": "a calculated one from the Materials Project"}, "values": {"refractive_index_at_long_wavelengths": 2.67, "electronic_permittivity": 7.11, "refractive_index_at_589_nm": 3.73, "refractive_index_at_589_nm_by_polarisation": {"at 4° from a": 3.3, "nearly perpendicular to the ab plane": 3.58, "along b": 4.24}, "birefringence_at_long_wavelengths": 0.255, "birefringence_at_589_nm": 0.943, "abbe_number": null, "onset_of_direct_absorption_at_1_per_μm_eV": 2.18, "onset_above_band_gap_eV": 0.21, "onset_of_direct_absorption_at_10_per_μm_eV": 2.22, "direct_absorption_at_589_nm_per_μm": 0.29, "efficiency_of_an_ideal_solar_cell_0.5_μm_thick_by_direct_absorption_percent": 18.0}, "ground_state": {"method": "r²SCAN+U", "program": "dft", "energy_above_hull_meV_per_atom": 29, "magnetic_order": "antiferromagnetic"}, "notes_on_the_results": {"notes": ["Every transition is moved up by 1.36 eV, which makes the least direct gap 1.97 eV, as in HSE06. That is also its band gap. The calculated cell, of 80 atoms, is nearly 16 copies of a smaller one, whose bands it folds together, so the least direct gap here may be an indirect gap of that smaller cell.", "The transition across r²SCAN+U's least direct gap is forbidden or nearly so: its Kane energy 2|p|²/m is under 0.01 eV. The first transition at that point whose mean Kane energy is 1 eV or more lies 2.63 eV higher.", "The polarisations' onsets lie close together: their spread, from where one reaches 1 per μm to where all do, is 0.05 eV.", "Up to 9 eV, the mean ε₂, smoothed by 0.1 eV, has peaks of 13 at 2.4 eV and 5.9 at 4.9 eV.", "Light of 589 nm lies above the direct gap, so the index there is the real part of a complex one, which we haven't tested and which can change fast with the wavelength. The mean index rises by 0.0157 from 656 to 486 nm, for an Abbe number of 174.7, which doesn't count, since the crystal absorbs at or near those wavelengths.", "Sunlight (AM1.5G) offers 15.3 mA/cm² above the band gap of 1.97 eV, of which a film 500 nm thick on a mirror, with no reflection at its front, absorbs 11.8. With only the radiative loss of a perfect absorber with that gap, a film's efficiency would be 18.0%. That is as uncertain as the absorption near the edge.", "The shift exceeds the gap that it corrects, so the strength of the absorption near the edge is uncertain. Where that absorption is strong, the index is uncertain too, even at long wavelengths. In a magnet one shift for all transitions is crude, and those within an ion's own shell, which colour many such crystals, are missing.", "The remaining notes are on the crystal's structure and ground state.", "The crystal's relaxation began in space group Fmmm with 40 atoms in the primitive cell, and didn't keep that symmetry."]}, "run_times": {"this_property": ["HSE06 single point with band energies (80 atoms, 6 k-points, bands at 2 k-points, spin-polarised): 3.2 min on 32 vCPUs (AMD EPYC).", "r²SCAN+U single point with independent-particle optics (80 atoms, 49 k-points, 696 bands, k·p interpolation between the k-points, spin-polarised): 17 min on 16 vCPUs (Intel Xeon).", "r²SCAN+U single point with independent-particle optics (80 atoms, 49 k-points, 1 k-point for the optics, 257 empty bands, spin-polarised): 27 min on 16 vCPUs (Intel Xeon).", "Together these used 14 vCPU-hours."]}}